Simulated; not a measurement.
{"step": "SiH2I2* → SiH2I* + I*", "covered_by": "F*, 12 in the cell, or 12.3 a nm²", "face": "CsCl-type RuSi(110)", "about": "Part of a network of reactions for the thermal atomic layer deposition of RuSi on itself. The slab was cut from the crystal at rev-vdW-DF2's lattice (a = 2.931 Å), and is 6.3 Å thick, with its lowest 50% of atoms held and Ru and Si outermost. In rev-vdW-DF2 it had the lowest surface energy of 8 endings of 5 low-index faces that aren't polar, each in its smallest cell, at chemical potentials midway between those of the film's equilibria with its two neighbouring solids. In rev-vdW-DF2's tests of this slab with Cl, CO and an adatom, a finer k-mesh than the energies' moved an energy of adsorption by up to 0.03 eV (1.5%), a wider cell (where the site was the same) by 0.02 eV (1.1%), and more held layers by 0.04 eV (2.2%), where the percentages are of those energies' mean size. The film is taken to be this form of the crystal, though it may grow in another, or be amorphous.", "method": "Plane-wave PAW DFT in our DFT code. rev-vdW-DF2 made the structures and vibrations, from starts that learned potentials proposed, and r²SCAN+rVV10, optB88-vdW and RPBE are single points on those structures. optB88-vdW is close kin to rev-vdW-DF2, so their agreement shows little. RPBE has no dispersion, so it binds large fragments too weakly, to the slab and to each other. A star marks what is adsorbed. Energies are electronic, with no zero-point energy unless they say so. PET-MAD ran with D3 dispersion. The slab is Ru32Si32, with its lowest 32 atoms held, in a cell of 0.97 nm² by 22.5 Å, with a dipole correction. Its k-mesh is 2×2 shifted for structures and 3×3 for energies, which are extrapolated from a Gaussian smearing of 0.2 eV. Each energy had a search for lower electronic states. rev-vdW-DF2's also tested for a magnet, and the other methods have spin only where it found one. In a bond or a structure the slab's atoms are marked (s) and the layer's (l), and z is from the slab's highest atom under the layer alone. Atoms count as bonded within 1.22 times the sum of their covalent radii plus 0.1 Å, and hollows of different stacking aren't told apart. Wavenumbers are with the slab held still, so by the reduced mass the stretch of a bond to one of its atoms is too low, by up to about half where that atom is much the lighter. The layer is held still too, so the stretch of a heavy atom's bond to one of its light atoms can be several times too low. The layer's copies are spectators, and whatever the equation names is added to them. Every structure has that same count, which stay whole on the slab but are arranged anew, and its energy is taken against the layer alone, as its own search arranged it, which needn't be the lowest way. What is added can squeeze the spectators into the rest of a small cell, which can cost more than on a wide face at this coverage. Only a metal atom that is added, bare or in a complex, may bond to spectators, and not if one of its ligands is their like. Any other bond to one counts as another species, and so as another step. Whether such a layer would form, or last at a process's temperature, isn't tested here. Each reactant and product is at its lowest found, in a cell of its own with the whole layer. But SiH2I2* was sought by landing the free molecule, so a lower form may lie behind a barrier. A path may pass through such a form, and the values still count from the given one.", "the_layer_alone_in_rev-vdW-DF2": {"copies_by_their_bonds": {"F to 1 Si": 10, "F to 1 Ru and 1 Si": 2}, "it_rebuilds_the_face": "It moves atoms of the slab by up to about 1.7 Å."}, "search": "The learned potential PET-MAD began 36 scans and 80 guesses with the bonds half made, tried tops in 80 further arrangements of the spectators, and refined the lowest. DFT tried 3 of its lowest paths, and a lower one may exist. Moves between sites, of the spectators too, are taken to be faster than the step.", "known_errors": ["Against 15 barriers of small molecules on Ru, Rh, Ir and NiAl, derived from measurements (three are those of functionals that match molecular beams, one of them RPBE), the mean absolute error was 0.41 eV (46% of the mean size) in rev-vdW-DF2, 0.50 (55%) in r²SCAN+rVV10, 0.35 (39%) in optB88-vdW and 0.16 (18%) in RPBE. On average rev-vdW-DF2 put the 7 from the gas 0.56 eV (77%) too low, the 5 splittings on the surface 0.29 eV (31%) too low and the 3 recombinations 0.28 eV (22%) too high. In rev-vdW-DF2, 29 differences between them of over 0.2 eV (0.87 on average) were 58% off, and 86% had the right sign. So rev-vdW-DF2 missed our pass mark (0.2 eV and 25%, with differences under 50% off and 85% right in sign). RPBE met it. Trends between faces are barely tested. No measured case had a halogen, a precursor or a large ligand, or was on Mo or a silicide.", "That check is of clean faces. Among spectators only two values were checked, water's binding among O on Ru and CO's barrier to burning among O on Rh (with 0.44 of a layer, against the measured 0.5), and the mean absolute error was 0.18 eV (20% of the mean size) in rev-vdW-DF2, 0.33 (37%) in r²SCAN+rVV10, 0.18 (21%) in optB88-vdW and 0.27 (30%) in RPBE. These are too few for a pass.", "A lower arrangement may exist. A fragment that is no step's reactant has seldom had such a start.", "Of 161 random states and tops on covered faces, a search twice as long from another seed found one lower by over 0.1 eV for 29 (18%), by 1.12 eV at most, and only a higher one for 25. It found one for 1 of the 2 that had none.", "In 14 random cases with no spin in the narrower cells, VASP's r²SCAN+rVV10 gave the saddles' heights over their two ends within 0.008 eV of this program's on average (1.0% of their mean size), and 0.04 eV at worst."], "outcome": "On the lowest proposed path DFT couldn't converge this step's saddle, so the barrier is only an estimate, which may be too high or too low. The top is no stationary point: DFT relaxed it with its reacting coordinates held where PET-MAD's path was highest, and with springs on any other bond within the adsorbate that was about to part. ", "reaction_energy_eV": {"covered": {"r²SCAN+rVV10": -1.83, "optB88-vdW": -1.19, "RPBE": -0.69, "signs": "agree"}, "clean": {"rev-vdW-DF2": -0.68, "r²SCAN+rVV10": -0.62, "optB88-vdW": -0.76, "RPBE": -0.48}}, "entrance": "PET-MAD pressed the molecule through the layer onto the slab and lifted it off in several ways, and DFT relaxed only the highest point of the lowest one or two, with the height of its centre held and springs that keep its bonds from stretching far, which can raise it. A point whose layer then moved by over 0.8 Å is passed over, so the easiest way in may be lower. It lay 4.1 Å from the slab, and at -0.29 eV against the free molecule in rev-vdW-DF2. So no clear barrier over the gas was seen, but the potential may hide one further in. The layer moved by up to 0.4 Å in that relaxation, so a point further in may lie higher.", "in_rev-vdW-DF2": {"apart": {"SiH2I2*": "no bond to the slab", "I*": "I to 2 Ru and 1 Si", "SiH2I*": "Si to 2 Ru and 1 Si; H to 1 Ru; I to 2 Ru and 1 Si"}, "at_the_top": {"bonds_to_the_slab_Å": {"Si2–Ru(s)": [2.3, 2.38], "Si2–Si(s)": [2.39], "H3–Ru(s)": [1.66], "H4–Ru(s)": [1.68], "I5–Si(s)": [2.49]}, "own_bonds_Å": {"I1–Si2": 2.42, "Si2–H3": 1.77, "Si2–H4": 1.77}, "bader_charge_e": 0.1, "bader_charges_e": {"I1": -0.35, "Si2": 1.3, "H3": -0.23, "H4": -0.3, "I5": -0.31}, "work_function_eV": {"the_layer_alone": 6.96, "with_it": 5.94}, "wavenumbers_cm-1": "35 50 59 74 112 136 178 289 402 466 511 803 870 1711 1834", "to_the_nearest_spectators_Å": ["H3–F(l) 2.12", "H4–F(l) 2.51", "I5–F(l) 3.08"]}}, "notes": ["SiH2I2* is bound differently on the clean face (Si to 2 Ru; H to 1 Ru (×2)), so the two faces' values are of unlike states.", "The clean face's top is no saddle.", "Past the top further bonds part, to give SiHI* + H* + I*, so the path doesn't end at the equation's products.", "In RPBE the reactant lies above the free molecule at this structure, so barriers and rates from that state mean little there."], "doubts": ["Some of these results are doubtful; see the notes after them."], "notes_on_the_results": {"doubts": ["SiH2I2*, with the layer, moves an atom of the slab by about 2.06 Å, so it doesn't simply lie on the face as that was cut.", "In rev-vdW-DF2 1 of 6 starts of SiH2I2* didn't stay as they were. The lowest of those became SiHI2* + H*, 0.27 eV below the given state, which may be short-lived.", "On PET-MAD 19 of 112 starts of SiH2I2* broke up, so it may split where it reaches the slab, as most of those starts put it in a ready hole in the layer. Its state is only the lowest that stayed whole.", "On PET-MAD 80 of 112 starts of SiH2I2* on the clean face broke up, so it may split as it lands. Its state is only the lowest that stayed whole.", "I*, with the layer, moves an atom of the slab by about 2.26 Å, so it doesn't simply lie on the face as that was cut.", "SiH2I*, with the layer, moves an atom of the slab by about 2.1 Å, so it doesn't simply lie on the face as that was cut.", "In rev-vdW-DF2 1 of 5 starts of SiH2I* didn't stay as they were. The lowest of those moved an atom of the surface by 2.3 Å, 0.36 eV above the given state.", "The top, with the layer, moves an atom of the slab by about 2.07 Å, so it doesn't simply lie on the face as that was cut."]}, "run_times": ["a search for a fragment's layers with the learned potential PET-MAD (84 atoms): 1,757 s on 16 vCPUs (AMD EPYC).", "anneals by molecular dynamics, and relaxations with a learned potential, and not DFT (76 atoms): 115 s on one shared H100.", "relaxations with a learned potential, and not DFT (76 atoms): 3 s on one shared H100.", "rev-vdW-DF2 relaxation of a slab in our DFT code, 5 runs (76 atoms): 64 to 167 s each on 16 vCPUs (AMD EPYC, Intel Xeon).", "rev-vdW-DF2 single point on a slab in our DFT code, with a search for lower electronic states, 5 runs (76 to 81 atoms): 27 to 493 s each on 16 vCPUs (AMD EPYC, Intel Xeon).", "a search for a fragment's poses with the learned potential PET-MAD (69 atoms): 579 s on 16 vCPUs (Intel Xeon).", "a search for a step's saddles with the learned potential PET-MAD, 2 runs (69 to 81 atoms): 1,098 to 4,859 s each on 16 vCPUs (Intel Xeon).", "a search for a fragment's poses among spectators with the learned potential PET-MAD (81 atoms): 1,055 s on 16 vCPUs (AMD EPYC).", "rev-vdW-DF2 search for a saddle and its ends in our DFT code, with the learned potential PET-MAD choosing the steps (81 atoms): 1,941 s on 16 vCPUs (AMD EPYC).", "r²SCAN+rVV10 single point on a slab in our DFT code, with a search for lower electronic states, 3 runs (76 to 81 atoms): 86 to 328 s each on 16 vCPUs (AMD EPYC, Intel Xeon).", "optB88-vdW single point on a slab in our DFT code, with a search for lower electronic states, 3 runs (76 to 81 atoms): 36 to 69 s each on 16 vCPUs (AMD EPYC, Intel Xeon).", "RPBE single point on a slab in our DFT code, with a search for lower electronic states, 3 runs (76 to 81 atoms): 33 to 70 s each on 16 vCPUs (AMD EPYC, Intel Xeon).", "rev-vdW-DF2 force constants of an adsorbate by finite differences in our DFT code (81 atoms): 420 s on 16 vCPUs (Intel Xeon)."]}